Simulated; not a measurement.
{"formula": "Y6Sc2Mg", "space_group": "P4_2/mnm", "property": "magnetic ground state among collinear orders", "method": {"name": "r²SCAN", "program": "dft", "known_error": "On metals with no moment on V to Ni or in an f shell in our tests, it told rightly whether a magnet has a net moment or is an antiferromagnet in 4 of 7, gave moments to 7 of 18 that have no magnetic order, and made weak magnets' moments several times too large. Its competing phases and elements may have used any of our builds. Put on one zero, their energies agreed within 0.13 meV per atom in nine of ten, but about one magnetic run in fifty ended in another state."}, "notes": ["The moments are spins alone, and a site's is that within a sphere whose radius is about 0.4 of its atom's shortest bond.", "A label such as Y1 counts that element's sites, in the structure's order.", "The polarisation is averaged over about 0.1 eV.", "r²SCAN can give a metal moments that are too large, or that the real one lacks, and can choose the wrong order."], "caution": "Some of these results are doubtful; see the notes after them.", "structure": {"cell": {"a": 10.144, "c": 5.325}, "sites": [["Y", "4f", 0.37, 0.37, 0], ["Y", "8i", 0.0319, 0.3248, 0], ["Sc", "4g", 0.2931, 0.7069, 0], ["Mg", "2a", 0, 0, 0]], "relaxed_in": "r²SCAN", "starting_structure": "a calculated one from the Alexandria database"}, "values": {"magnetic_order": "ferrimagnetic", "kind_of_order_is_decided_in_this_method": false, "net_moment_μB_per_formula_unit": 1.04, "magnetisation_T": 0.044, "site_moments_μB": {"Y1": [0.1, -0.18], "Y2": [0.18, 0.13], "Sc": [0.62, -0.62]}, "spin_polarisation_at_fermi_level_percent": 3, "list_of_orders": [{"order": "spins opposed in all of the Sc–Sc pairs at 5.77 Å (0.1 μB on Y)", "energy_meV_per_magnetic_atom": -59}, {"order": "spins opposed in all of the Sc–Sc pairs at 5.77 Å (no moment on Y)", "energy_meV_per_magnetic_atom": -55}, {"order": "spins opposed in all of the Y2–Y2 pairs at 3.72 Å (0.3 μB on only 1/3 of the Y and no moment on Sc)", "energy_meV_per_magnetic_atom": -49}, {"order": "parallel spins (0.1 μB on Sc)", "energy_meV_per_magnetic_atom": 0}]}, "ground_state": {"method": "r²SCAN", "program": "dft", "energy_above_hull_meV_per_atom": 74}, "notes_on_the_results": {"notes": ["By their coarse meshes of k-points, the list's energies can be several meV off.", "The magnetic order is undecided, since the runs disagree on how the lowest states rank. One of them has a net moment of 0.4 μB per formula unit, and the values are for another. Spins are parallel out to 5.33 Å, and opposed in all of the Sc–Sc pairs at 5.79 Å and in none at 5.94 Å.", "This is the lowest state found from 38 collinear starts. The list's distances and energies, per Sc, are from rougher runs with fewer k-points, on the structure relaxed from parallel spins. The order that ends lowest has all of Sc–Y2 at 3.33 Å, none at 3.38 Å, all of Sc–Y1 at 3.46 Å, none of Y2–Y2 at 3.72 Å and all of Sc–Sc at 5.77 Å opposed. With the two compared states relaxed and with the full k-points, this state lies 82 meV per Sc below parallel spins. The list leaves out further states, from −45 up.", "In its magnetic order, a distortion strains the crystal by up to 1.9% and shifts atoms by up to 0.02 Å, which is averaged out in the structure that is given."]}}